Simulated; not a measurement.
{"formula": "Ba3NiNb2O9", "space_group": "P-3m1", "property": "pair of antisites", "of": {"defect": "Nb and Ni on each other's sites", "charge": 0}, "method": {"name": "r²SCAN+U (U = 2.4 eV on Ni) supercell, relaxed in a fixed cell", "program": "dft", "known_error": "It wasn't checked against measurement; in our tests larger cells changed it by up to 0.52 eV, and may change it by more where the two atoms aren't neighbours or leave their sites."}, "notes": ["Two nearby atoms of unlike elements, from among Ba, Nb and Ni, were exchanged in an antiferromagnetic supercell of 120 atoms that repeats every 12.2 Å, and all atoms were relaxed in the fixed cell.", "Only the neutral defect was calculated, though in a crystal with a gap a charged one may cost less.", "An element's sites are numbered in the order in which the structure lists them.", "The remaining notes are on the crystal's structure and ground state.", "In our tests on oxides of divalent Mn or Ni, the gap in r²SCAN with a U was mostly too narrow, by up to 1.8 eV.", "r²SCAN+U can choose the wrong magnetic order, or give one to a crystal that really has none."], "caution": "Some of these results are doubtful; see the notes after them.", "structure": {"cell": {"a": 5.767, "c": 7.084}, "sites": [["Ba", "1a", 0, 0, 0], ["Ba", "2d", "1/3", "2/3", 0.3357], ["Ni", "1b", 0, 0, 0.5], ["Nb", "2d", "1/3", "2/3", 0.8214], ["O", "3e", 0.5, 0, 0], ["O", "6i", 0.1713, 0.8287, 0.6741]], "relaxed_in": "r²SCAN+U (U = 2.4 eV on Ni)", "starting_structure": "a calculated one from the Open Quantum Materials Database"}, "values": {"energy_to_exchange_two_nearby_atoms_eV": 1.21}, "ground_state": {"method": "r²SCAN+U", "program": "dft", "energy_above_hull_meV_per_atom": 0, "magnetic_order": "antiferromagnetic"}, "notes_on_the_results": {"notes": ["The cheapest pair is Nb–Ni (4.03 Å), whose exchange takes 1.21 eV.", "The mean distance to the atoms that were nearest to each site goes from 2.01 to 2.12 Å with Ni on Nb's site (6 O) and from 2.11 to 2.00 Å with Nb on Ni's site (6 O).", "The exchanged atoms' moments: Ni +1.7 μB, against +1.7 on its own site. Each is counted in a sphere whose size follows the atom's shortest bond, so part of a change can come from that. The crystal's gap in r²SCAN+U is 3.35 eV, and the swap leaves 9.0 electrons in it, about 0.6 eV above the valence band. Its empty levels lie down to about 0.2 eV under the conduction band, and further filled levels lie up to about 0.2 eV above the valence band.", "With a U, electrons can settle in several states. Those beside the swap weren't fully searched, and no start moved an electron between atoms, so a lower state may have been missed.", "A learned potential (PET-OMat) gave DFT its first guess, and found no other low minimum by pushing the atoms around this pair, leaving aside any in which it goes back. Further pairs were relaxed only with that potential, which puts Ba1–Ni (3.54 Å), Ba2–Ni (3.53 Å), Ba2–Nb (3.44 Å) and 3 more higher, though it can misrank them."]}, "run_times": {"this_property": ["The learned potential PET-OMat, relaxations of a supercell with an antisite pair (120 atoms, 7 defect positions): 1.9 min on 16 vCPUs (AMD EPYC).", "r²SCAN+U relaxation in a fixed cell, 2 runs (120 atoms, 4 k-points, spin-polarised): 1.7 min (6 steps) and 1.8 min (7 steps) on 16 vCPUs (AMD EPYC).", "r²SCAN+U single point, 5 runs (spin-polarised): from 18 s (30 atoms, 48 k-points) to 2.2 min (120 atoms, 12 k-points) on 16 vCPUs (AMD EPYC), summing to 5.6 min.", "r²SCAN+U single point (30 atoms, 16 k-points, spin-polarised): 26 s on 4 vCPUs (AMD EPYC).", "Together these used 3.0 vCPU-hours.", "Its runs, timed or not, include those on the perfect crystal."]}}